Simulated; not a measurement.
{"material": "amorphous SiO₂/largely crystalline HfO₂ with an oxide layer of 50% Tm and 50% Zr", "family": "dipole layers between amorphous silica and largely crystalline hafnia", "design": {"dopant": "Tm", "codopant": "Zr", "share": 50}, "added_cations_1e14_per_cm2": {"Tm": 3.63, "Zr": 3.63}, "method": "Learned potentials made this structure. NEP89 quenched the two films, and PET-MAD relaxed them, and then, with every mass set to 25 u, melted the middle of the stack at 5000 K, held it at 3200 K for 4.5 ps, cooled it to 1400 K in 9 ps and then to 100 K, and relaxed it. r²SCAN in our DFT code at 500 eV (PAW, Γ point, dipole correction) then relaxed it for up to 12 steps, towards 0.12 eV/Å. Atoms tagged 0 stayed where the potentials put them, and those tagged 2 moved as one body. The undoped stacks' and crystalline oxides' values were calculated beforehand in our DFT code, with the same PAW files. A threshold shift is the vacuum step of a blank, which is the same stack with a layer of HfO₂, less this stack's. The learned potential is poor for open 4f shells, so it melted Lu in place of Tm, and only the DFT relaxation tells the two apart. There Tm is trivalent, with its 4f electrons held in the core, so their levels are left out of the gap.", "check_against_measurements": "This method missed its check: for six elements, differences between mean shifts were 0.32 V off, where 0.25 was allowed and predicting no change gives 0.44. That supports a large change's direction, and not its size. The other quantities are unchecked. No measured shift was compared for Tm. No measured shift was compared for Zr.", "limits": "There is no silicon channel, gate metal or fixed charge, and the layer was put at the interface by hand. The potentials have no explicit long-range electrostatics. PET-MAD's energies favour large dipoles more than r²SCAN's do, so it probably exaggerates differences between layers. The slab's free faces can set its gap. The melt's height is fixed by an assumed volume for each oxide, which the added thickness mostly repeats.", "note": "This is one small glass. Its step scatters from glass to glass by 0.6 to 1.2 V, depending on the layer, so only the mean of many is a prediction. A state's shares are as our DFT code divides it among the atoms, and another division would give other shares.", "caution": "Some of these results are doubtful; see the notes after them.", "zero_of_the_shifts": "The blank only adds HfO₂ to HfO₂, which should shift nothing, yet its vacuum step lies 0.26 ± 0.05 V from that of the stack with no layer, for an unknown cause. So the zero of these shifts is unsure by about that much, and those from the blank were mostly more negative than the measured ones. This layer's mean shift is negative from the blank and positive from the stack with no layer, so the calculation doesn't show which way it moves a threshold.", "threshold_shift_of_all_cells_V": {"mean": -0.135, "standard_error": 0.071, "cells": 128, "mean_from_the_stack_with_no_layer": 0.13}, "r2SCAN": {"vacuum_step_hafnia_less_silica_eV": -2.783, "slab_gap_eV": 3.565, "highest_filled_state_shares": {"O": 0.96, "Si": 0.02, "Hf": 0.0, "Tm": 0.02, "Zr": 0.0}, "lowest_empty_state_shares": {"O": 0.39, "Si": 0.0, "Hf": 0.61, "Tm": 0.0, "Zr": 0.0}, "threshold_shift_V": 0.839, "largest_force_left_eV_per_angstrom": 0.051, "dopants": {"Tm": {"effective_coordination_number": 5.04, "oxygen_bond_angstrom": 2.18, "share_of_its_oxygens_on_Si": 0.57, "share_of_its_oxygens_on_Hf": 0.33}, "Zr": {"effective_coordination_number": 4.81, "oxygen_bond_angstrom": 2.05, "share_of_its_oxygens_on_Si": 0.35, "share_of_its_oxygens_on_Hf": 0.47}}, "Si_O_Si_bridges": 38, "oxygens_on_one_Si": 20, "O_O_bonds": 0}, "structure_from_the_learned_potentials": {"cell_angstrom": [10.5, 10.5, 29.0], "elements": "O O O O O Si Si O Si Si Si Si O O O O O O Si O O O Si O Si Si O Si Si O O O O O O Si O O O O Si O O O O Si Si Si O O O Si Si Si O O O O O O O Si O O O Si O O Si Si O O Hf Hf O Hf Hf O Hf O O O O O Hf O O O O Hf O O Hf Hf Hf Hf Hf O Hf O O Hf Hf O O O O O O O O Hf O O Hf O Hf O O O O O Hf O O Hf O O O O O Hf O O O O Hf O Hf O O O Hf O Tm O Tm O Tm O Zr O O O O Tm Zr O O Zr O O O Zr O O", "tags": "1110001010101101001111000100110001011100111010110101001111011100011100002121211222111211111221211111222121112222222222212111111221222111211212221111111111111111111111", "positions_angstrom": [[7.172, 0.698, 9.328], [1.181, 7.908, 9.649], [5.04, 3.014, 12.868], [3.056, 2.138, 5.254], [9.836, 2.84, 7.547], [6.588, 8.017, 8.504], [6.599, 2.407, 13.069], [6.633, 6.939, 7.3], [2.724, 8.259, 9.29], [5.746, 5.693, 6.812], [9.231, 9.423, 15.097], [9.728, 3.36, 5.993], [9.095, 9.813, 10.505], [3.378, 8.594, 15.586], [7.892, 8.933, 8.349], [2.99, 4.536, 13.013], [4.562, 0.267, 6.422], [6.863, 2.815, 7.487], [4.406, 9.544, 11.605], [3.449, 8.551, 10.717], [7.289, 5.726, 15.411], [0.61, 6.435, 18.827], [1.737, 2.535, 6.088], [1.404, 1.349, 7.164], [3.181, 6.99, 6.667], [0.749, 6.329, 9.962], [0.522, 5.616, 8.496], [4.098, 9.515, 7.288], [6.133, 1.283, 10.382], [7.042, 6.289, 12.307], [2.936, 9.624, 8.44], [5.341, 8.984, 8.178], [10.031, 4.957, 6.118], [0.646, 1.726, 9.652], [1.696, 6.51, 6.266], [0.89, 2.062, 11.266], [10.205, 5.611, 13.94], [6.931, 1.548, 11.765], [3.284, 7.019, 8.302], [5.412, 4.876, 8.173], [3.804, 7.066, 15.951], [10.449, 3.296, 11.692], [2.527, 2.401, 11.609], [1.871, 3.975, 6.857], [8.186, 8.302, 15.7], [6.883, 3.196, 5.892], [2.923, 5.942, 12.162], [3.361, 2.959, 12.867], [3.531, 8.483, 6.166], [0.675, 0.727, 12.156], [0.426, 2.668, 5.132], [5.933, 7.096, 11.472], [5.512, 3.273, 8.287], [0.095, 1.511, 8.12], [9.964, 6.291, 10.895], [6.335, 7.247, 9.907], [2.095, 5.763, 10.771], [7.476, 3.756, 13.238], [6.562, 4.777, 5.763], [2.294, 6.368, 16.347], [4.898, 0.286, 10.685], [8.457, 10.219, 9.121], [9.449, 0.382, 8.022], [4.343, 6.039, 6.087], [8.344, 2.953, 5.285], [8.111, 6.793, 16.254], [6.849, 1.629, 14.464], [7.377, 9.541, 18.188], [0.892, 5.282, 6.958], [4.426, 1.811, 6.045], [4.299, 2.592, 7.468], [5.72, 2.302, 5.197], [7.355, 1.776, 23.438], [0.321, 2.758, 19.78], [2.102, 0.632, 23.857], [0.23, 8.147, 19.784], [3.855, 1.783, 23.437], [3.745, 9.497, 18.257], [9.057, 0.163, 18.275], [2.099, 5.886, 23.865], [0.352, 3.036, 21.858], [9.102, 8.326, 23.806], [5.64, 9.426, 20.176], [3.153, 6.46, 19.224], [3.873, 2.843, 19.744], [5.607, 0.632, 23.86], [4.755, 0.754, 15.994], [8.999, 1.636, 19.774], [2.077, 4.078, 20.038], [7.329, 2.833, 19.682], [5.642, 1.707, 19.741], [0.35, 5.561, 22.05], [3.85, 7.036, 23.435], [2.077, 0.155, 18.437], [9.103, 9.694, 22.328], [5.664, 5.514, 18.393], [7.332, 8.187, 19.688], [5.583, 4.215, 20.158], [9.23, 5.505, 18.546], [7.39, 4.259, 18.179], [9.1, 5.884, 23.868], [0.352, 1.779, 23.438], [5.604, 9.697, 22.332], [7.486, 6.775, 17.852], [5.602, 5.888, 23.864], [2.08, 9.176, 20.163], [3.663, 1.65, 18.078], [9.368, 3.061, 15.659], [7.355, 0.311, 22.04], [5.602, 3.074, 23.812], [9.103, 3.071, 23.82], [2.102, 9.7, 22.328], [2.099, 8.327, 23.801], [0.351, 8.287, 21.848], [7.353, 7.033, 23.437], [0.351, 0.314, 22.042], [9.102, 4.443, 22.345], [7.362, 3.034, 21.859], [5.598, 8.328, 23.807], [0.331, 9.452, 18.266], [3.853, 8.288, 21.849], [7.401, 1.655, 17.672], [2.067, 5.186, 18.124], [4.797, 6.904, 17.214], [9.14, 4.167, 20.206], [0.922, 6.78, 14.74], [8.973, 6.951, 19.939], [7.357, 8.283, 21.85], [3.851, 5.56, 22.052], [2.054, 1.51, 19.971], [3.856, 0.314, 22.044], [5.602, 4.448, 22.342], [2.104, 3.074, 23.812], [1.937, 0.714, 16.239], [0.2, 4.001, 18.122], [2.053, 3.632, 16.458], [0.35, 7.035, 23.434], [8.803, 9.932, 13.66], [3.965, 8.14, 19.744], [9.101, 0.627, 23.858], [9.089, 9.463, 20.148], [7.354, 5.56, 22.051], [2.099, 4.447, 22.341], [3.854, 3.036, 21.855], [5.921, 5.265, 13.855], [4.029, 4.174, 18.071], [9.229, 4.87, 12.29], [3.708, 10.098, 12.95], [5.542, 0.237, 18.148], [5.737, 6.908, 19.811], [3.344, 10.42, 14.879], [5.564, 2.701, 9.794], [0.328, 1.478, 18.101], [9.4, 0.12, 16.219], [5.662, 8.602, 12.027], [10.138, 9.513, 12.171], [0.539, 2.335, 16.312], [0.166, 8.611, 14.757], [3.08, 2.178, 14.3], [7.427, 2.79, 15.955], [4.538, 6.216, 11.837], [9.62, 6.266, 16.626], [5.554, 3.674, 15.822], [3.884, 2.69, 16.264], [2.118, 6.967, 13.151], [4.394, 6.331, 14.697]]}, "structure_after_r2SCAN": {"cell_angstrom": [10.5, 10.5, 29.0], "elements": "O O O O O Si Si O Si Si Si Si O O O O O O Si O O O Si O Si Si O Si Si O O O O O O Si O O O O Si O O O O Si Si Si O O O Si Si Si O O O O O O O Si O O O Si O O Si Si O O Hf Hf O Hf Hf O Hf O O O O O Hf O O O O Hf O O Hf Hf Hf Hf Hf O Hf O O Hf Hf O O O O O O O O Hf O O Hf O Hf O O O O O Hf O O Hf O O O O O Hf O O O O Hf O Hf O O O Hf O Tm O Tm O Tm O Zr O O O O Tm Zr O O Zr O O O Zr O O", "tags": "1110001010101101001111000100110001011100111010110101001111011100011100002121211222111211111221211111222121112222222222212111111221222111211212221111111111111111111111", "positions_angstrom": [[7.175, 0.728, 9.252], [1.185, 7.905, 9.692], [4.968, 2.836, 12.704], [3.056, 2.138, 5.254], [9.836, 2.84, 7.547], [6.588, 8.017, 8.504], [6.522, 2.266, 13.021], [6.633, 6.939, 7.3], [2.722, 8.252, 9.267], [5.746, 5.693, 6.812], [8.987, 9.32, 14.719], [9.728, 3.36, 5.993], [9.113, 9.846, 10.446], [3.105, 8.632, 15.363], [7.892, 8.933, 8.349], [3.163, 4.556, 12.941], [4.562, 0.267, 6.422], [6.863, 2.815, 7.487], [4.445, 9.528, 11.488], [3.492, 8.487, 10.672], [7.255, 5.44, 15.203], [0.445, 6.413, 18.488], [1.737, 2.535, 6.088], [1.404, 1.349, 7.164], [3.181, 6.99, 6.667], [0.754, 6.314, 9.95], [0.522, 5.616, 8.496], [4.098, 9.515, 7.288], [6.14, 1.272, 10.32], [7.023, 6.216, 12.261], [2.936, 9.624, 8.44], [5.341, 8.984, 8.178], [10.031, 4.957, 6.118], [0.607, 1.706, 9.645], [1.696, 6.51, 6.266], [0.832, 1.998, 11.242], [10.228, 5.458, 13.8], [6.935, 1.453, 11.721], [3.284, 7.019, 8.302], [5.412, 4.876, 8.173], [3.682, 7.192, 15.813], [10.337, 3.172, 11.72], [2.442, 2.483, 11.446], [1.871, 3.975, 6.857], [7.931, 8.137, 15.209], [6.883, 3.196, 5.892], [2.926, 5.958, 12.081], [3.314, 2.939, 12.694], [3.531, 8.483, 6.166], [0.76, 0.629, 12.112], [0.426, 2.668, 5.132], [5.967, 7.107, 11.442], [5.512, 3.273, 8.287], [0.095, 1.511, 8.12], [9.987, 6.279, 10.912], [6.363, 7.221, 9.888], [2.107, 5.705, 10.711], [7.333, 3.664, 13.234], [6.562, 4.777, 5.763], [2.235, 6.372, 16.136], [4.908, 0.257, 10.55], [8.444, 10.236, 9.082], [9.449, 0.382, 8.022], [4.343, 6.039, 6.087], [8.344, 2.953, 5.285], [7.975, 6.693, 15.901], [6.743, 1.596, 14.463], [7.215, 9.506, 17.804], [0.892, 5.282, 6.958], [4.426, 1.811, 6.045], [4.299, 2.592, 7.468], [5.72, 2.302, 5.197], [7.205, 1.728, 23.061], [0.15, 2.703, 19.418], [1.952, 0.585, 23.48], [0.089, 8.144, 19.41], [3.704, 1.735, 23.06], [3.578, 9.554, 17.913], [8.879, 0.148, 17.874], [1.949, 5.838, 23.488], [0.202, 2.988, 21.482], [8.952, 8.278, 23.43], [5.496, 9.397, 19.79], [2.931, 6.418, 19.041], [3.741, 2.827, 19.394], [5.457, 0.584, 23.484], [4.539, 0.75, 15.689], [8.854, 1.598, 19.468], [1.921, 4.029, 19.698], [7.2, 2.774, 19.291], [5.492, 1.689, 19.38], [0.2, 5.514, 21.673], [3.7, 6.988, 23.058], [1.896, 0.142, 18.085], [8.953, 9.646, 21.951], [5.53, 5.507, 18.097], [7.181, 8.176, 19.318], [5.46, 4.195, 19.792], [9.097, 5.496, 18.222], [7.244, 4.242, 17.799], [8.95, 5.836, 23.491], [0.201, 1.731, 23.061], [5.454, 9.649, 21.955], [7.326, 6.736, 17.481], [5.452, 5.84, 23.487], [1.927, 9.149, 19.792], [3.494, 1.669, 17.76], [9.267, 3.06, 15.315], [7.205, 0.263, 21.663], [5.452, 3.027, 23.435], [8.953, 3.023, 23.443], [1.951, 9.652, 21.952], [1.949, 8.279, 23.424], [0.201, 8.24, 21.471], [7.203, 6.985, 23.06], [0.201, 0.266, 21.665], [8.952, 4.395, 21.968], [7.212, 2.986, 21.482], [5.448, 8.281, 23.43], [0.181, 9.428, 17.891], [3.703, 8.24, 21.472], [7.298, 1.7, 17.363], [1.924, 5.167, 17.867], [4.553, 7.142, 17.199], [8.979, 4.146, 19.832], [0.795, 6.748, 14.607], [8.817, 6.936, 19.581], [7.207, 8.235, 21.474], [3.701, 5.513, 21.675], [1.868, 1.478, 19.624], [3.706, 0.266, 21.668], [5.452, 4.401, 21.965], [1.954, 3.026, 23.435], [1.73, 0.75, 15.959], [0.049, 3.978, 17.768], [1.946, 3.708, 16.159], [0.2, 6.987, 23.057], [8.657, 9.863, 13.278], [3.836, 8.104, 19.31], [8.951, 0.58, 23.481], [8.935, 9.436, 19.771], [7.204, 5.512, 21.674], [1.949, 4.399, 21.964], [3.704, 2.988, 21.478], [5.646, 5.149, 13.624], [3.904, 4.204, 17.761], [9.106, 4.799, 12.206], [3.683, 10.127, 12.761], [5.407, 0.243, 17.748], [5.625, 6.855, 19.528], [3.112, 10.446, 14.61], [5.582, 2.718, 9.803], [0.124, 1.464, 17.743], [9.153, -0.058, 15.886], [5.703, 8.617, 11.977], [10.22, 9.355, 12.007], [0.435, 2.429, 16.006], [-0.045, 8.529, 14.422], [2.886, 2.188, 14.084], [7.337, 3.097, 15.669], [4.543, 6.253, 11.787], [9.522, 6.317, 16.305], [5.316, 3.739, 15.481], [3.733, 2.703, 15.976], [2.094, 6.94, 13.071], [4.532, 6.505, 14.687]]}, "notes_on_the_results": {"known_limit": "Where our DFT code holds a lanthanide's 4f shell in the core, it uses pslibrary's PAW files with an added f projector. That projector was set by agreement with VASP, so a repeat in VASP isn't wholly independent. "}, "run_times": ["melt and quench of 2 cells with the learned potential PET-MAD, 64 runs (166 atoms): 2,627 to 6,850 s each on 4 vCPUs (AMD EPYC, Intel Xeon).", "r²SCAN relaxation in our DFT code, 128 runs (166 atoms): 137 to 1,995 s each on 16 vCPUs (AMD EPYC, Intel Xeon).", "HSE06 single point in our DFT code, 4 runs (166 atoms): 693 to 1,357 s each on 16 vCPUs (AMD EPYC, Intel Xeon)."]}